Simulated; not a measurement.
{"formula": "Ta5Nb4Pd2", "space_group": "C2/m", "property": "orbital make-up of the electronic states", "method": {"name": "r²SCAN, with Löwdin's projections of the states", "program": "our DFT code", "known_error": "In our tests on 61 crystals, our DFT code and VASP agreed within 0.05 eV on a centre and 1 point on a share nine times in ten, but another choice of orbitals often changes a share by 10 to 60% of itself, and typically moves a centre by 0.1 eV, or by 0.3 for an early metal's d and 0.7 for a metal's p."}, "notes": ["Our DFT code projects the states on free atoms' orbitals, made orthogonal by Löwdin's method, and our own script averages over energy, so counts and shares are approximate.", "A shell's centre is the mean energy of the middle 80% of its filled states, over all its element's atoms, and its marks are the means around their 10% and 90% points. Its count includes its share of the bonds, so a formally empty shell has one too.", "Energies are from the Fermi level, and states are counted down to −12 eV, or −17 for Ta 5d and Nb 4d. A shell may have gaps between its marks, so its centre is a mean and needn't be a level. Weight in a distant band can pull a mark far out, and the centre too.", "Densities of states are of both spins, and are converged to about 5%, except beside narrow peaks and in dips. Those at the Fermi level are averaged over about 0.1 eV, so beside a steep edge they take in its tail.", "The rest of the states lies in shells that aren't named, such as most elements' outer s, or in no orbital, as between the atoms. Most metals' empty p shells aren't projected on, so their neighbours' counts and shares take in part of that weight.", "These states are calculated without spin–orbit coupling, which would split Ta 5d."], "values": {"filled_shells": {"Ta 5d": {"electrons_per_atom": 4.0, "centre_eV": -2.09, "lower_mark_eV": -4.5, "upper_mark_eV": -0.5}, "Nb 4d": {"electrons_per_atom": 4.3, "centre_eV": -1.92, "lower_mark_eV": -4.2, "upper_mark_eV": -0.5}, "Pd 4d": {"electrons_per_atom": 9.1, "centre_eV": -4.08, "lower_mark_eV": -5.0, "upper_mark_eV": -2.1}}, "states_at_the_fermi_level_per_eV_per_atom": 0.74, "mean_states_per_eV_per_atom_in_ranges_from_the_fermi_level": {"−1.5 to 0 eV": 1.1, "−0.3 to 0 eV": 0.81, "0 to 0.3 eV": 0.76, "0 to 1.5 eV": 0.8}, "shares_at_the_fermi_level_percent": {"Ta 5d": 41, "Nb 4d": 37, "Pd 4d": 6, "the rest": 15}, "states_at_the_fermi_level_per_eV_per_atom_of_its_element": {"Ta 5d": 0.67, "Nb 4d": 0.75, "Pd 4d": 0.26}}, "structure": {"cell": {"a": 17.04, "b": 3.284, "c": 7.162, "beta": 106.49}, "sites": [["Ta", "2a", 0, 0, 0], ["Ta", "4i", 0.2735, 0, 0.366], ["Ta", "4i", 0.3639, 0, 0.8279], ["Nb", "4i", 0.1818, 0, 0.9032], ["Nb", "4i", 0.4569, 0, 0.2809], ["Pd", "4i", 0.0997, 0, 0.4456]], "relaxed_in": "r²SCAN", "starting_structure": "a calculated one from the Alexandria database"}, "ground_state": {"method": "r²SCAN", "program": "our DFT code", "energy_above_hull_meV_per_atom": 53, "magnetic_order": "none"}, "notes_on_the_results": {"notes": ["Within 1.5 eV of the Fermi level the density of states, per eV and atom and averaged over about 0.1 eV, is highest (1.39) at −1.15 eV. It stays above half of that from −2.43 to +1.23 eV, which reaches beyond those 1.5 eV. Within 1.5 eV of the Fermi level it is lowest (0.60) at the upper end of that range."]}, "run_times": {"this_property": ["Our DFT code, r²SCAN single point with density of states (11 atoms, 605 k-points, 4,000-point k-mesh for the density of states): 97 s on 16 vCPUs (AMD EPYC)."]}}